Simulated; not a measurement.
{"formula": "CsPaSe3", "space_group": "Pm-3m", "property": "relaxed structure and formation energy", "method": {"name": "r²SCAN+rVV10", "program": "dft", "known_error": "On compounds of Pa to Cm in our tests, with or without rVV10, it missed over 50 measured formation enthalpies by 0.07 to 0.08 eV per atom and 147 volumes by 2.2% on average. Its competing phases and elements may have used any of our builds. Put on one zero, their energies agreed within 0.13 meV per atom in nine of ten, but about one magnetic run in fifty ended in another state."}, "notes": ["A learned potential took the relaxation's first steps, and DFT finished it. No distortion of lower symmetry was looked for, except any that an order of spins or orbitals brings, so the crystal may be unstable against one.", "The values with spin–orbit coupling rest on a further run, with no atom moved. All the others leave it out. With Pa to Cm we haven't tested the coupling's effect on the formation energy against measurement, and it can differ much between functionals and between programs.", "The hull is built from a list of measured and predicted phases of these elements, in the same method. Most of those were relaxed by a learned potential and then loosely by DFT, which in a few left the potential's cell as it was.", "In our tests the cohesive energies of Th to Cm missed by up to 1 eV per atom.", "The formation energy is relative to bcc Cs, tetragonal Pa and trigonal Se.", "Our list of phases has no other structure of this formula, so none was compared.", "Few compounds of Pa have been made, so a missing competing phase is likelier than usual.", "Protactinium has no stable isotope, so this crystal is radioactive.", "With spin–orbit coupling a gap in r²SCAN+rVV10 is usually too narrow, so it needn't be nearer the real one than the gap without."], "caution": "Some of these results are doubtful; see the notes after them.", "structure": {"cell": {"a": 5.495}, "sites": [["Cs", "1a", 0, 0, 0], ["Pa", "1b", 0.5, 0.5, 0.5], ["Se", "3c", 0, 0.5, 0.5]], "relaxed_in": "r²SCAN+rVV10", "before_relaxation": {"source": "a calculated one from the Open Quantum Materials Database", "space_group": "Pm-3m", "cell": {"a": 5.549}, "sites": [["Cs", "1a", 0, 0, 0], ["Pa", "1b", 0.5, 0.5, 0.5], ["Se", "3c", 0, 0.5, 0.5]]}}, "values": {"formation_energy_eV_per_atom": -1.641, "energy_above_hull_meV_per_atom": 0, "cohesive_energy_eV_per_atom": 4.79, "band_gap_eV": 1.07, "gap_is_direct": true, "least_direct_gap_eV": 1.07, "density_g_per_cm3": 6.01, "volume_Å3_per_atom": 33.19, "magnetic_order": "none", "formation_energy_with_spin_orbit_eV_per_atom": -1.65, "band_gap_with_spin_orbit_eV": 0.74, "least_direct_gap_with_spin_orbit_eV": 0.74, "dimensions_of_bonding": 3, "is_polar": false, "nearest_neighbours_Å": {"Pa–Se": 2.75, "Cs–Se": 3.89}, "neighbours": {"Cs": "12 Se at 3.89 Å [CsSe₁₂ cuboctahedron]", "Pa": "6 Se at 2.75 Å [PaSe₆ octahedron]", "Se": "2 Pa at 2.75 Å (180° apart) and 4 Cs at 3.89 Å"}, "lowest_mixture_of_other_formulas": [{"formula": "Cs4Pa3Se10", "space_group": "I4/mmm", "share_of_atoms": 0.68, "formation_energy_eV_per_atom": -1.566, "structure_is_from": "Alexandria"}, {"formula": "CsPa2Se5", "space_group": "I4/mcm", "share_of_atoms": 0.32, "formation_energy_eV_per_atom": -1.664, "structure_is_from": "Alexandria"}], "energy_above_that_mixture_meV_per_atom": -43}, "notes_on_the_results": {"notes": ["Through its 6 Se, Pa shares corners with 6 Pa (Pa–Se–Pa 180°). That count leaves out Cs.", "The relaxed crystal is itself among the listed phases, one from OQMD.", "No moments survive from a start with parallel spins.", "The band gap is direct, at R.", "At its size, the gap in r²SCAN+rVV10 is typically 20 to 40% too narrow, by our tests, and can be under half the real one."]}, "run_times": {"relaxation_and_ground_state": ["The learned potential PET-MAD, first guess at the structure, which DFT may not use (5 atoms): 17 s on 4 vCPUs (Intel Xeon).", "r²SCAN+rVV10 single point, 3 runs (5 atoms): from 7 s (54 k-points, spin-polarised) to 9 s (32 k-points) on 4 vCPUs (Intel Xeon), summing to 24 s.", "r²SCAN+rVV10 relaxation (5 atoms, 54 k-points, 4 steps): 13 s on 4 vCPUs (Intel Xeon).", "r²SCAN+rVV10 single point with band energies, 2 runs (5 atoms, 54 k-points): 7 s (bands at 36 k-points) and 7 s (bands at 9 k-points) on 4 vCPUs (Intel Xeon).", "r²SCAN+rVV10+SOC single point with band energies (5 atoms, 32 k-points, bands at 7 k-points): 8 s on 4 vCPUs (Intel Xeon).", "r²SCAN+rVV10+SOC single point with band energies (5 atoms, 32 k-points, with a search for the band edges over many further k-points): 4 s on 16 vCPUs (AMD EPYC).", "Together these used 6.1 vCPU-minutes."]}}